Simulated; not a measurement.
{"series": "on α-cristobalite SiO₂(101) with 4.9 single silanols per nm²: first a precursor of Al binds at O–H and loses Me as CH₄; and in this step N₂O puts one oxygen into the grafted atom's bond to Me", "what_changes": "the rest of the precursor", "about": "These values are gathered from the members' own records, and the series may have further members that aren't given here. A pair of members is compared in the methods that have both. The methods disagree on it if two put it in opposite orders, each by more than any stated margin, and it's otherwise too close to tell if one is within that margin. Signs are counted likewise. A percentage is null where the mean size is within the margin. Agreement between methods doesn't show that they're right.", "quantities": [{"quantity": "the barrier from the lowest earlier minimum on the surface to the saddle, in eV", "methods_and_checks": ["Plane-wave PAW DFT on slabs in VASP 6.6.1, with no zero-point terms. A learned potential proposed the structures, r²SCAN+rVV10 converged them, and any other method is a single point on those. This sort of step hasn't been checked against measurements. Where 17 of our saddles' energies from the gas were set against experiments, mostly for small molecules on silicon and metals, r²SCAN+rVV10 was off by 0.38 eV on average (70% of their mean size), and too low in 16. On the same structures the error was 0.30 eV (55%) in rev-vdW-DF2, 0.28 eV (51%) in RPBE. These checks, and any counts of repeated searches, are from calculations in our DFT code, another code. On our DFT code's structures for 81 cases, VASP's barriers and energies differed from that code's by a mean 0.016 eV in r²SCAN+rVV10 (1.4% of their mean size), by 0.009 eV or less in HSE06-D3(BJ) and RPBE (under 1%), and by 0.031 eV in rev-vdW-DF2 (3%). In the 38 quickest of 64 cases that were repeated whole, r²SCAN+rVV10's values differed by a median 0.013 eV (1%). But three of those searches ended with another path or site, and had values up to fourfold, or 1.5 eV, apart. RPBE has no dispersion term, so can put a state that dispersion binds, as it does a large adsorbed molecule, far too high. The methods' agreement is therefore also counted without it."], "members": [{"member": "AlMe₂(OiPr) monomer", "r²SCAN+rVV10": 1.76, "HSE06-D3(BJ)": 2.07, "rev-vdW-DF2": 1.64, "RPBE": 1.87}, {"member": "AlMe₂Cl monomer", "r²SCAN+rVV10": 1.73, "HSE06-D3(BJ)": 2.03, "rev-vdW-DF2": 1.62, "RPBE": 1.9}], "agreement": {"margin": 0.03, "all methods but RPBE": {"on_each_member's_sign": {"agree": 2, "disagree": 0}, "on_each_pair's_order": {"agree": 0, "disagree": 0, "too_close_to_tell": 1}}, "all methods": {"on_each_member's_sign": {"agree": 2, "disagree": 0}, "on_each_pair's_order": {"agree": 0, "disagree": 0, "too_close_to_tell": 1}}, "HSE06-D3(BJ) against r²SCAN+rVV10": {"on_each_member's_sign": {"agree": 2, "disagree": 0}, "on_each_pair's_order": {"agree": 0, "disagree": 0, "too_close_to_tell": 1}, "mean_difference": 0.305, "mean_absolute_difference_as_percent_of_the_mean_size": 17.5, "mean_absolute_difference_in_changes_between_members_as_percent_of_their_mean_size": 33.3}, "rev-vdW-DF2 against r²SCAN+rVV10": {"on_each_member's_sign": {"agree": 2, "disagree": 0}, "on_each_pair's_order": {"agree": 0, "disagree": 0, "too_close_to_tell": 1}, "mean_difference": -0.115, "mean_absolute_difference_as_percent_of_the_mean_size": 6.6, "mean_absolute_difference_in_changes_between_members_as_percent_of_their_mean_size": 33.3}, "RPBE against r²SCAN+rVV10": {"on_each_member's_sign": {"agree": 2, "disagree": 0}, "on_each_pair's_order": {"agree": 0, "disagree": 0, "too_close_to_tell": 1}, "mean_difference": 0.14, "mean_absolute_difference_as_percent_of_the_mean_size": 8.0, "mean_absolute_difference_in_changes_between_members_as_percent_of_their_mean_size": 200.0}}}, {"quantity": "the largest rise on the whole way from the reactants to the products, any desorption included, in eV", "methods_and_checks": ["Plane-wave PAW DFT on slabs in VASP 6.6.1, with no zero-point terms. A learned potential proposed the structures, r²SCAN+rVV10 converged them, and any other method is a single point on those. This sort of step hasn't been checked against measurements. Where 17 of our saddles' energies from the gas were set against experiments, mostly for small molecules on silicon and metals, r²SCAN+rVV10 was off by 0.38 eV on average (70% of their mean size), and too low in 16. On the same structures the error was 0.30 eV (55%) in rev-vdW-DF2, 0.28 eV (51%) in RPBE. These checks, and any counts of repeated searches, are from calculations in our DFT code, another code. On our DFT code's structures for 81 cases, VASP's barriers and energies differed from that code's by a mean 0.016 eV in r²SCAN+rVV10 (1.4% of their mean size), by 0.009 eV or less in HSE06-D3(BJ) and RPBE (under 1%), and by 0.031 eV in rev-vdW-DF2 (3%). In the 38 quickest of 64 cases that were repeated whole, r²SCAN+rVV10's values differed by a median 0.013 eV (1%). But three of those searches ended with another path or site, and had values up to fourfold, or 1.5 eV, apart. RPBE has no dispersion term, so can put a state that dispersion binds, as it does a large adsorbed molecule, far too high. The methods' agreement is therefore also counted without it."], "members": [{"member": "AlMe₂(OiPr) monomer", "r²SCAN+rVV10": 1.76, "HSE06-D3(BJ)": 2.07, "rev-vdW-DF2": 1.64, "RPBE": 1.97}, {"member": "AlMe₂Cl monomer", "r²SCAN+rVV10": 1.73, "HSE06-D3(BJ)": 2.03, "rev-vdW-DF2": 1.62, "RPBE": 1.95}], "agreement": {"margin": 0.03, "all methods but RPBE": {"on_each_member's_sign": {"agree": 2, "disagree": 0}, "on_each_pair's_order": {"agree": 0, "disagree": 0, "too_close_to_tell": 1}}, "all methods": {"on_each_member's_sign": {"agree": 2, "disagree": 0}, "on_each_pair's_order": {"agree": 0, "disagree": 0, "too_close_to_tell": 1}}, "HSE06-D3(BJ) against r²SCAN+rVV10": {"on_each_member's_sign": {"agree": 2, "disagree": 0}, "on_each_pair's_order": {"agree": 0, "disagree": 0, "too_close_to_tell": 1}, "mean_difference": 0.305, "mean_absolute_difference_as_percent_of_the_mean_size": 17.5, "mean_absolute_difference_in_changes_between_members_as_percent_of_their_mean_size": 33.3}, "rev-vdW-DF2 against r²SCAN+rVV10": {"on_each_member's_sign": {"agree": 2, "disagree": 0}, "on_each_pair's_order": {"agree": 0, "disagree": 0, "too_close_to_tell": 1}, "mean_difference": -0.115, "mean_absolute_difference_as_percent_of_the_mean_size": 6.6, "mean_absolute_difference_in_changes_between_members_as_percent_of_their_mean_size": 33.3}, "RPBE against r²SCAN+rVV10": {"on_each_member's_sign": {"agree": 2, "disagree": 0}, "on_each_pair's_order": {"agree": 0, "disagree": 0, "too_close_to_tell": 1}, "mean_difference": 0.215, "mean_absolute_difference_as_percent_of_the_mean_size": 12.3, "mean_absolute_difference_in_changes_between_members_as_percent_of_their_mean_size": 33.3}}}, {"quantity": "the saddle's energy from the gas, in eV", "methods_and_checks": ["Plane-wave PAW DFT on slabs in VASP 6.6.1, with no zero-point terms. A learned potential proposed the structures, r²SCAN+rVV10 converged them, and any other method is a single point on those. This sort of step hasn't been checked against measurements. Where 17 of our saddles' energies from the gas were set against experiments, mostly for small molecules on silicon and metals, r²SCAN+rVV10 was off by 0.38 eV on average (70% of their mean size), and too low in 16. On the same structures the error was 0.30 eV (55%) in rev-vdW-DF2, 0.28 eV (51%) in RPBE. These checks, and any counts of repeated searches, are from calculations in our DFT code, another code. On our DFT code's structures for 81 cases, VASP's barriers and energies differed from that code's by a mean 0.016 eV in r²SCAN+rVV10 (1.4% of their mean size), by 0.009 eV or less in HSE06-D3(BJ) and RPBE (under 1%), and by 0.031 eV in rev-vdW-DF2 (3%). In the 38 quickest of 64 cases that were repeated whole, r²SCAN+rVV10's values differed by a median 0.013 eV (1%). But three of those searches ended with another path or site, and had values up to fourfold, or 1.5 eV, apart. RPBE has no dispersion term, so can put a state that dispersion binds, as it does a large adsorbed molecule, far too high. The methods' agreement is therefore also counted without it."], "members": [{"member": "AlMe₂(OiPr) monomer", "r²SCAN+rVV10": 1.46, "HSE06-D3(BJ)": 1.79, "rev-vdW-DF2": 1.39, "RPBE": 1.97}, {"member": "AlMe₂Cl monomer", "r²SCAN+rVV10": 1.42, "HSE06-D3(BJ)": 1.75, "rev-vdW-DF2": 1.39, "RPBE": 1.95}], "agreement": {"margin": 0.03, "all methods but RPBE": {"on_each_member's_sign": {"agree": 2, "disagree": 0}, "on_each_pair's_order": {"agree": 0, "disagree": 0, "too_close_to_tell": 1}}, "all methods": {"on_each_member's_sign": {"agree": 2, "disagree": 0}, "on_each_pair's_order": {"agree": 0, "disagree": 0, "too_close_to_tell": 1}}, "HSE06-D3(BJ) against r²SCAN+rVV10": {"on_each_member's_sign": {"agree": 2, "disagree": 0}, "on_each_pair's_order": {"agree": 1, "disagree": 0}, "mean_difference": 0.33, "mean_absolute_difference_as_percent_of_the_mean_size": 22.9, "mean_absolute_difference_in_changes_between_members_as_percent_of_their_mean_size": 0.0}, "rev-vdW-DF2 against r²SCAN+rVV10": {"on_each_member's_sign": {"agree": 2, "disagree": 0}, "on_each_pair's_order": {"agree": 0, "disagree": 0, "too_close_to_tell": 1}, "mean_difference": -0.05, "mean_absolute_difference_as_percent_of_the_mean_size": 3.5, "mean_absolute_difference_in_changes_between_members_as_percent_of_their_mean_size": 100.0}, "RPBE against r²SCAN+rVV10": {"on_each_member's_sign": {"agree": 2, "disagree": 0}, "on_each_pair's_order": {"agree": 0, "disagree": 0, "too_close_to_tell": 1}, "mean_difference": 0.52, "mean_absolute_difference_as_percent_of_the_mean_size": 36.1, "mean_absolute_difference_in_changes_between_members_as_percent_of_their_mean_size": 50.0}}}, {"quantity": "the adsorption energy, in eV", "methods_and_checks": ["Plane-wave PAW DFT on slabs in VASP 6.6.1, with no zero-point terms. A learned potential proposed the structures, r²SCAN+rVV10 converged them, and any other method is a single point on those. This sort of step hasn't been checked against measurements. Where 17 of our saddles' energies from the gas were set against experiments, mostly for small molecules on silicon and metals, r²SCAN+rVV10 was off by 0.38 eV on average (70% of their mean size), and too low in 16. On the same structures the error was 0.30 eV (55%) in rev-vdW-DF2, 0.28 eV (51%) in RPBE. These checks, and any counts of repeated searches, are from calculations in our DFT code, another code. On our DFT code's structures for 81 cases, VASP's barriers and energies differed from that code's by a mean 0.016 eV in r²SCAN+rVV10 (1.4% of their mean size), by 0.009 eV or less in HSE06-D3(BJ) and RPBE (under 1%), and by 0.031 eV in rev-vdW-DF2 (3%). In the 38 quickest of 64 cases that were repeated whole, r²SCAN+rVV10's values differed by a median 0.013 eV (1%). But three of those searches ended with another path or site, and had values up to fourfold, or 1.5 eV, apart. RPBE has no dispersion term, so can put a state that dispersion binds, as it does a large adsorbed molecule, far too high. The methods' agreement is therefore also counted without it."], "members": [{"member": "AlMe₂(OiPr) monomer", "r²SCAN+rVV10": -0.3, "HSE06-D3(BJ)": -0.28, "rev-vdW-DF2": -0.25, "RPBE": 0.1}, {"member": "AlMe₂Cl monomer", "r²SCAN+rVV10": -0.31, "HSE06-D3(BJ)": -0.28, "rev-vdW-DF2": -0.23, "RPBE": 0.04}], "agreement": {"margin": 0.03, "all methods but RPBE": {"on_each_member's_sign": {"agree": 2, "disagree": 0}, "on_each_pair's_order": {"agree": 0, "disagree": 0, "too_close_to_tell": 1}}, "all methods": {"on_each_member's_sign": {"agree": 0, "disagree": 2}, "on_each_pair's_order": {"agree": 0, "disagree": 0, "too_close_to_tell": 1}}, "HSE06-D3(BJ) against r²SCAN+rVV10": {"on_each_member's_sign": {"agree": 2, "disagree": 0}, "on_each_pair's_order": {"agree": 0, "disagree": 0, "too_close_to_tell": 1}, "mean_difference": 0.025, "mean_absolute_difference_as_percent_of_the_mean_size": 8.2, "mean_absolute_difference_in_changes_between_members_as_percent_of_their_mean_size": null}, "rev-vdW-DF2 against r²SCAN+rVV10": {"on_each_member's_sign": {"agree": 2, "disagree": 0}, "on_each_pair's_order": {"agree": 0, "disagree": 0, "too_close_to_tell": 1}, "mean_difference": 0.065, "mean_absolute_difference_as_percent_of_the_mean_size": 21.3, "mean_absolute_difference_in_changes_between_members_as_percent_of_their_mean_size": null}, "RPBE against r²SCAN+rVV10": {"on_each_member's_sign": {"agree": 0, "disagree": 2}, "on_each_pair's_order": {"agree": 0, "disagree": 0, "too_close_to_tell": 1}, "mean_difference": 0.375, "mean_absolute_difference_as_percent_of_the_mean_size": 123.0, "mean_absolute_difference_in_changes_between_members_as_percent_of_their_mean_size": null}}}, {"quantity": "the reaction energy, in eV", "methods_and_checks": ["Plane-wave PAW DFT on slabs in VASP 6.6.1, with no zero-point terms. A learned potential proposed the structures, r²SCAN+rVV10 converged them, and any other method is a single point on those. This sort of step hasn't been checked against measurements. Where 17 of our saddles' energies from the gas were set against experiments, mostly for small molecules on silicon and metals, r²SCAN+rVV10 was off by 0.38 eV on average (70% of their mean size), and too low in 16. On the same structures the error was 0.30 eV (55%) in rev-vdW-DF2, 0.28 eV (51%) in RPBE. These checks, and any counts of repeated searches, are from calculations in our DFT code, another code. On our DFT code's structures for 81 cases, VASP's barriers and energies differed from that code's by a mean 0.016 eV in r²SCAN+rVV10 (1.4% of their mean size), by 0.009 eV or less in HSE06-D3(BJ) and RPBE (under 1%), and by 0.031 eV in rev-vdW-DF2 (3%). In the 38 quickest of 64 cases that were repeated whole, r²SCAN+rVV10's values differed by a median 0.013 eV (1%). But three of those searches ended with another path or site, and had values up to fourfold, or 1.5 eV, apart. RPBE has no dispersion term, so can put a state that dispersion binds, as it does a large adsorbed molecule, far too high. The methods' agreement is therefore also counted without it."], "members": [{"member": "AlMe₂(OiPr) monomer", "r²SCAN+rVV10": -3.11, "HSE06-D3(BJ)": -3.19, "rev-vdW-DF2": -2.92, "RPBE": -2.76}, {"member": "AlMe₂Cl monomer", "r²SCAN+rVV10": -3.36, "HSE06-D3(BJ)": -3.43, "rev-vdW-DF2": -3.16, "RPBE": -2.99}], "agreement": {"margin": 0.03, "all methods but RPBE": {"on_each_member's_sign": {"agree": 2, "disagree": 0}, "on_each_pair's_order": {"agree": 1, "disagree": 0}}, "all methods": {"on_each_member's_sign": {"agree": 2, "disagree": 0}, "on_each_pair's_order": {"agree": 1, "disagree": 0}}, "HSE06-D3(BJ) against r²SCAN+rVV10": {"on_each_member's_sign": {"agree": 2, "disagree": 0}, "on_each_pair's_order": {"agree": 1, "disagree": 0}, "mean_difference": -0.075, "mean_absolute_difference_as_percent_of_the_mean_size": 2.3, "mean_absolute_difference_in_changes_between_members_as_percent_of_their_mean_size": 4.0}, "rev-vdW-DF2 against r²SCAN+rVV10": {"on_each_member's_sign": {"agree": 2, "disagree": 0}, "on_each_pair's_order": {"agree": 1, "disagree": 0}, "mean_difference": 0.195, "mean_absolute_difference_as_percent_of_the_mean_size": 6.0, "mean_absolute_difference_in_changes_between_members_as_percent_of_their_mean_size": 4.0}, "RPBE against r²SCAN+rVV10": {"on_each_member's_sign": {"agree": 2, "disagree": 0}, "on_each_pair's_order": {"agree": 1, "disagree": 0}, "mean_difference": 0.36, "mean_absolute_difference_as_percent_of_the_mean_size": 11.1, "mean_absolute_difference_in_changes_between_members_as_percent_of_their_mean_size": 8.0}}}]}